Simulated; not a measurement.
{"formula": "AlN", "crystal": "AlN", "space_group": "P6_3mc", "property": "how much a point defect lowers the lattice thermal conductivity", "of": {"defect": "Au between the atoms", "charge": 1, "unpaired_electrons": 0, "masses_amu": {"Au": 197.0}, "1e20_per_cm3_as_percent_of_the_atoms": 0.1}, "series": ["Defects between the atoms in AlN, at a charge of +1, as scatterers of heat", "Au between the atoms in AlN, at each charge, as a scatterer of heat", "Au between the atoms in different crystals, at a charge of +1, as a scatterer of heat"], "method": {"programs": "VASP 6.6.1 for the forces, phono3py 4.13 for three-phonon scattering and the Boltzmann equation, FourPhonon 1.3 for four-phonon scattering, and our own scripts for the sum over the three lowest branches, isotope scattering (by Tamura's formula), relaxations, force constants and T-matrix", "steps": ["The defect's spin and starting structure were taken from a separate search of ours in VASP, among several structures. By that search's energies in r²SCAN, set against HSE06's band edges, this is its stable charge for Fermi levels from 0.45 to 4.23 eV above the valence-band top, in a gap of 5.6 eV.", "It was relaxed in r²SCAN in supercells of 72 and 192 sites, and from r²SCAN's structure in HSE06 and in PBEsol in 72, each at that method's own lattice constants, in a uniform background charge. Since one k-point can distort a defect in the small supercell, r²SCAN relaxed it there with 3 symmetric ones, and the force that one alone then leaves was taken out of the other two methods' relaxations. Its distances and stretching constants are given for the large supercell in r²SCAN, and for the small one in the other two.", "In each of those, force constants were calculated for the guest and its first neighbours, and for any far-moved or spin-bearing atoms and their neighbours, by moves of ±0.02 Å, with symmetry used for equivalent atoms. In r²SCAN's small supercell that was done for the nearest 18 atoms, out to about the second neighbours, and every method takes the outer ones' part from there. HSE06 and PBEsol take the change from the small supercell to the large one from r²SCAN. Further out, to about 9 Å, the change in the force constants comes from the defect's strain and the pure crystal's third-order constants.", "Each phonon's rate of scattering is the T-matrix's, which holds to all orders for one defect in an endless crystal (after Mingo and others, 2010). It's averaged over the defect's orientations, multiplied by the concentration, and added to the phonon's other rates. A rate that is given for a frequency is a weighted mean over the phonons within about 12% of it, each scaled to it as the fourth power (or within about 20% and as the square, for the pure crystal's). So near a sharp resonance it can be far from the rate at that very frequency. Mass and bonds interfere, so their separate parts don't add up to the whole. A resonance here is a frequency at which one scattering channel's phase shift rises through an odd multiple of π/2, where that channel scatters as strongly as it can. It may be sharp or very broad, and is counted only if the shift goes on by at least 0.1π before it falls back. The shifts are found with the crystal's spectrum smoothed over about 0.2% of its highest frequency, so a resonance that needs a sharper feature of that spectrum, such as a flat band's edge, isn't counted. In 200 tests on coarser grids of frequencies and wavevectors, 96% gave the same result within 3%. In the others the lowest resonance moved by up to 60%, or was found on only one grid.", "The pure crystal was relaxed in each method, at 0 K and with no thermal expansion. HSE06's was relaxed in r²SCAN with the hybrid's change in the forces and stress added, as found in a supercell of 72 atoms.", "Its harmonic force constants come from moving each atom by ±0.02 Å, in r²SCAN in a supercell of 192 atoms. HSE06's and PBEsol's are those, plus the method's own difference from r²SCAN in 72 atoms. Each supercell has one k-point, away from Γ, and a cutoff of 420 eV. The dipoles' long-range part has VASP's Born charges in PBEsol, and the electronic permittivity in r²SCAN from our DFT code. It's multiplied by 1.01 in HSE06 and 0.92 in PBEsol, as fitted to their distant force constants.", "Its third- and fourth-order constants were fitted to the forces in small, randomly shaken supercells, in r²SCAN and in PBEsol. HSE06 has no fit of its own. It takes r²SCAN's, with the third order multiplied by 0.99, the ratio of the two methods' cubic forces in one shaken supercell.", "The conductivity is the lattice's alone, with three-phonon, four-phonon and natural isotope scattering, and is a mean over directions unless one is named. Relaxation times were summed over a mesh of 10,625 wavevectors, except in the three lowest branches, which our own script summed over 6,000 distinct ones that crowd towards Γ. There the three- and four-phonon rates are interpolated, with the three-phonon ones near Γ calculated on meshes two and four times as fine. For longer waves than were calculated, both are taken to fall as the square of the frequency. What the full solution of the Boltzmann equation adds to the relaxation times' result was taken from a mesh of 2,025 wavevectors, and the tunnelling between branches was added."], "known_error": "This method missed our pass mark against measurements at 300 K. For 11 impurities that give few free carriers, r²SCAN's added thermal resistivity is typically off by a factor of 1.6, either way, where the mark was 1.5. The worst three are off by 2.5 to 3, and the conductivity itself typically by 22%. Of 21 pairs of their samples that differ clearly, 15 are in the right order. A twelfth impurity gave no result. No interstitial is in that check. It's much worse for dopants that give free carriers. For five in Si, 3C-SiC and GaN, the measured added resistivity is typically four times r²SCAN's, and can be far more, probably because the carriers' own scattering is left out. So these values aren't those of a crystal with that many free carriers. The change in the force constants is cut off beyond the nearest atoms, in every method alike. Against r²SCAN's own forces for a frozen sound wave, on ten dopants, that put the bonds' part of the scattering off by about 10% in the middle of the acoustic band, and by a typical factor of 1.5 (2.7 at worst) at the lowest frequencies tested, either way. Against published calculations of 12 defects, r²SCAN's added resistivity is within 40% for nine. For three shallow dopants it's about two to four times smaller than theirs, which we haven't explained."}, "results": {"r²SCAN": {"mean_conductivity_at_300_K_without_free_carriers_W_per_m_K": {"pure": 339, "1e17 per cm³": 336, "1e18 per cm³": 313, "1e19 per cm³": 227, "1e20 per cm³": 81.3, "1e21 per cm³": 16.8}, "defects_per_cm3_that_lower_it_by": {"a tenth": 1.4e+18, "half": 2.4e+19}, "with_1e20_defects_per_cm3": {"fall_at_300_K_percent": 76, "added_thermal_resistivity_at_300_K_m_K_per_kW": 9.4, "conductivity_at_300_K_with_part_of_the_scattering_W_per_m_K": {"the change of the bonds alone, as if the guest had no mass": 121}, "other_conductivities_W_per_m_K": {"across c, at 300 K": {"pure": 347, "with_defects": 80.7}, "along c, at 300 K": {"pure": 324, "with_defects": 82.6}, "at 200 K": {"pure": 724, "with_defects": 91.9}, "at 400 K": {"pure": 219, "with_defects": 71.8}, "at 600 K": {"pure": 129, "with_defects": 57.5}, "with boundaries that limit free paths to 20 nm, at 300 K": {"pure": 36.8, "with_defects": 24.6}, "with boundaries that limit free paths to 100 nm, at 300 K": {"pure": 103, "with_defects": 44.9}, "with boundaries that limit free paths to 1000 nm, at 300 K": {"pure": 227, "with_defects": 62.4}}, "below_which_half_of_the_heat_is_carried_by_relaxation_times_at_300_K": {"frequency_THz": {"pure": 5.4}, "free_path_nm": {"pure": 280}}, "mean_scattering_rates_of_phonons_at_300_K_per_ns": {"2 THz": {"by_the_defects": 21, "by_their_bonds_alone": 1.0, "in_the_pure_crystal": 3.2}, "3 THz": {"by_the_defects": 130, "by_their_bonds_alone": 9.6, "in_the_pure_crystal": 7.0}, "4 THz": {"by_the_defects": 190, "by_their_bonds_alone": 96, "in_the_pure_crystal": 13}, "6 THz": {"by_the_defects": 130, "by_their_bonds_alone": 140, "in_the_pure_crystal": 32}, "8 THz": {"by_the_defects": 160, "by_their_bonds_alone": 160, "in_the_pure_crystal": 63}, "12 THz": {"by_the_defects": 210, "by_their_bonds_alone": 210, "in_the_pure_crystal": 150}}}, "lowest_resonance": {"frequency_THz": 0.81}, "the_guest's_neighbours": [{"to": "1 N", "distance_Å": 1.95, "stretching_constant_eV_per_Å2": 22.4}, {"to": "1 N", "distance_Å": 2.08, "stretching_constant_eV_per_Å2": 13.2}, {"to": "1 Al", "distance_Å": 2.22, "stretching_constant_eV_per_Å2": 15.6}, {"to": "1 Al", "distance_Å": 2.36, "stretching_constant_eV_per_Å2": 9.9}], "principal_stiffnesses_against_moving_that_atom_alone_eV_per_Å2": {"Au": [2.1, 16.3, 47.8]}}, "HSE06": {"mean_conductivity_at_300_K_without_free_carriers_W_per_m_K": {"pure": 334, "1e17 per cm³": 331, "1e18 per cm³": 309, "1e19 per cm³": 225, "1e20 per cm³": 81.8, "1e21 per cm³": 16.8}, "defects_per_cm3_that_lower_it_by": {"a tenth": 1.5e+18, "half": 2.5e+19}, "with_1e20_defects_per_cm3": {"fall_at_300_K_percent": 76, "added_thermal_resistivity_at_300_K_m_K_per_kW": 9.2, "conductivity_at_300_K_with_part_of_the_scattering_W_per_m_K": {"the change of the bonds alone, as if the guest had no mass": 121}, "other_conductivities_W_per_m_K": {"across c, at 300 K": {"pure": 342, "with_defects": 81.0}, "along c, at 300 K": {"pure": 320, "with_defects": 83.2}, "at 200 K": {"pure": 712, "with_defects": 92.6}, "at 400 K": {"pure": 216, "with_defects": 72.1}, "at 600 K": {"pure": 127, "with_defects": 57.5}, "with boundaries that limit free paths to 20 nm, at 300 K": {"pure": 36.8, "with_defects": 24.6}, "with boundaries that limit free paths to 100 nm, at 300 K": {"pure": 102, "with_defects": 44.8}, "with boundaries that limit free paths to 1000 nm, at 300 K": {"pure": 224, "with_defects": 62.4}}, "below_which_half_of_the_heat_is_carried_by_relaxation_times_at_300_K": {"frequency_THz": {"pure": 5.3}, "free_path_nm": {"pure": 280}}, "mean_scattering_rates_of_phonons_at_300_K_per_ns": {"2 THz": {"by_the_defects": 21, "by_their_bonds_alone": 1.0, "in_the_pure_crystal": 3.3}, "3 THz": {"by_the_defects": 140, "by_their_bonds_alone": 10, "in_the_pure_crystal": 7.1}, "4 THz": {"by_the_defects": 170, "by_their_bonds_alone": 120, "in_the_pure_crystal": 14}, "6 THz": {"by_the_defects": 130, "by_their_bonds_alone": 140, "in_the_pure_crystal": 32}, "8 THz": {"by_the_defects": 160, "by_their_bonds_alone": 160, "in_the_pure_crystal": 65}, "12 THz": {"by_the_defects": 210, "by_their_bonds_alone": 220, "in_the_pure_crystal": 150}}}, "lowest_resonance": {"frequency_THz": 0.76}, "the_guest's_neighbours": [{"to": "1 N", "distance_Å": 1.95, "stretching_constant_eV_per_Å2": 22.5}, {"to": "1 N", "distance_Å": 2.07, "stretching_constant_eV_per_Å2": 13.1}, {"to": "1 Al", "distance_Å": 2.23, "stretching_constant_eV_per_Å2": 14.6}, {"to": "1 Al", "distance_Å": 2.36, "stretching_constant_eV_per_Å2": 9.5}], "principal_stiffnesses_against_moving_that_atom_alone_eV_per_Å2": {"Au": [1.9, 16.2, 48.5]}}, "PBEsol": {"mean_conductivity_at_300_K_without_free_carriers_W_per_m_K": {"pure": 308, "1e17 per cm³": 304, "1e18 per cm³": 285, "1e19 per cm³": 208, "1e20 per cm³": 75.2, "1e21 per cm³": 15.7}, "defects_per_cm3_that_lower_it_by": {"a tenth": 1.5e+18, "half": 2.5e+19}, "with_1e20_defects_per_cm3": {"fall_at_300_K_percent": 76, "added_thermal_resistivity_at_300_K_m_K_per_kW": 10, "conductivity_at_300_K_with_part_of_the_scattering_W_per_m_K": {"the change of the bonds alone, as if the guest had no mass": 111}, "other_conductivities_W_per_m_K": {"across c, at 300 K": {"pure": 314, "with_defects": 74.1}, "along c, at 300 K": {"pure": 297, "with_defects": 77.2}, "at 200 K": {"pure": 644, "with_defects": 84.3}, "at 400 K": {"pure": 201, "with_defects": 66.4}, "at 600 K": {"pure": 118, "with_defects": 53.1}, "with boundaries that limit free paths to 20 nm, at 300 K": {"pure": 35.5, "with_defects": 23.8}, "with boundaries that limit free paths to 100 nm, at 300 K": {"pure": 97.6, "with_defects": 43.1}, "with boundaries that limit free paths to 1000 nm, at 300 K": {"pure": 211, "with_defects": 59.1}}, "below_which_half_of_the_heat_is_carried_by_relaxation_times_at_300_K": {"frequency_THz": {"pure": 5.2}, "free_path_nm": {"pure": 260}}, "mean_scattering_rates_of_phonons_at_300_K_per_ns": {"2 THz": {"by_the_defects": 33, "by_their_bonds_alone": 1.3, "in_the_pure_crystal": 3.7}, "3 THz": {"by_the_defects": 150, "by_their_bonds_alone": 12, "in_the_pure_crystal": 7.8}, "4 THz": {"by_the_defects": 140, "by_their_bonds_alone": 110, "in_the_pure_crystal": 15}, "6 THz": {"by_the_defects": 150, "by_their_bonds_alone": 150, "in_the_pure_crystal": 36}, "8 THz": {"by_the_defects": 170, "by_their_bonds_alone": 170, "in_the_pure_crystal": 70}, "12 THz": {"by_the_defects": 200, "by_their_bonds_alone": 210, "in_the_pure_crystal": 180}}}, "lowest_resonance": {"frequency_THz": 0.85}, "the_guest's_neighbours": [{"to": "1 N", "distance_Å": 1.96, "stretching_constant_eV_per_Å2": 20.9}, {"to": "1 N", "distance_Å": 2.08, "stretching_constant_eV_per_Å2": 11.8}, {"to": "1 Al", "distance_Å": 2.24, "stretching_constant_eV_per_Å2": 14.3}, {"to": "1 Al", "distance_Å": 2.37, "stretching_constant_eV_per_Å2": 9.3}], "principal_stiffnesses_against_moving_that_atom_alone_eV_per_Å2": {"Au": [2.2, 15.4, 45.8]}}}, "agreement": "At 300 K, 1e20 of these defects per cm³ lower the mean conductivity by 76% in r²SCAN, 76% in HSE06 and 76% in PBEsol. So the methods agree closely on the added resistivity, whose largest value is 1.09 times the smallest. The lowest resonance is at 0.81 THz in r²SCAN, 0.76 THz in HSE06 and 0.85 THz in PBEsol.", "structure": {"host": {"cell_in_Å": {"r²SCAN": {"a": 3.105, "c": 4.976}, "HSE06": {"a": 3.104, "c": 4.975}, "PBEsol": {"a": 3.113, "c": 4.982}}, "sites_in_r²SCAN": [["Al", "2b", 0.3333, 0.6667, 0.0017], ["N", "2b", 0.3333, 0.6667, 0.3833]], "starting_structure": "a measured one from the Crystallography Open Database"}, "the_guest's_place_in_r²SCAN_as_fractions_of_the_cell": [0.613, 0.514, 0.679], "nearby_atoms_in_r²SCAN_in_Å_from_the_guest_with_x_along_a_and_y_in_the_plane_of_a_and_b": [["Au", 0.0, 0.0, 0.0], ["N", 0.47, -0.5, 1.83], ["N", -1.16, 0.45, -1.67], ["Al", 0.6, -0.62, -2.04], ["Al", -1.29, 0.49, 1.91], ["Al", -1.13, 2.25, -0.89], ["N", -1.16, 2.22, 1.07], ["N", 2.1, 0.43, -1.7], ["Al", 2.08, 0.45, 1.79], ["Al", -2.68, -0.49, -0.88], ["N", -2.7, -0.46, 1.05], ["Al", 0.45, -2.35, 1.76], ["N", 0.47, -2.41, -1.7], ["Al", 1.99, 2.17, -0.9], ["N", 1.99, 2.18, 1.02]]}, "notes": {"on all the methods": ["These values are for this defect alone, spread at random, with no clusters or precipitates. The higher concentrations may be far more than the crystal can dissolve.", "A charged defect comes with free carriers or with other defects that balance its charge, and their own scattering is left out, as is any heat that carriers conduct. For a shallow dopant, the free carriers can scatter more than the dopant does.", "The charge's pull on the ions is included only within the supercell. In 16 tests in r²SCAN, carrying it on to 11 Å by Coulomb's law typically raised the added resistivity by about 10% (from −4 to +21%), so it's probably a little low here, unless other charges screen that pull. The rates at the lowest frequencies typically rose by half, and at most nearly threefold, while some others fell. In 56 more tests it moved the lowest resonance by over 10% in about a tenth, and at most by a factor of two.", "Spin–orbit coupling is left out.", "In r²SCAN, the added resistivity at 1e20 per cm³ changes by 2% without the finest mesh of wavevectors, by relaxation times, and by 0.41% if the second neighbours' own force constants come from the strain alone.", "The pure crystal's own force constants and scattering rates were calculated once beforehand, in 203 core-hours, which the runs below leave out.", "VASP prints its BRMIX warning once in a charged cell's first, rough run, since that starts from neutral atoms' density. That one is harmless."], "on r²SCAN": ["The guest is held so loosely that it would move by 0.22 Å (root mean square) along its softest direction at 300 K, against 0.05 Å in the pure crystal. Harmonic force constants describe that poorly, so these values are rough."], "on HSE06": ["The guest is held so loosely that it would move by 0.23 Å (root mean square) along its softest direction at 300 K, against 0.05 Å in the pure crystal. Harmonic force constants describe that poorly, so these values are rough."], "on PBEsol": ["The guest is held so loosely that it would move by 0.21 Å (root mean square) along its softest direction at 300 K, against 0.06 Å in the pure crystal. Harmonic force constants describe that poorly, so these values are rough."]}, "run_times": ["r²SCAN relaxation in VASP, 2 runs (73 to 193 atoms): 815 to 1,126 s each on 32 vCPUs (AMD EPYC).", "r²SCAN relaxation in VASP (73 atoms): 80 s on 16 vCPUs (AMD EPYC).", "r²SCAN force constants in VASP, 2 runs (73 atoms): 1,284 to 2,870 s each on 16 vCPUs (AMD EPYC, Intel Xeon).", "the change in the force constants, and the supercell's stability, 4 runs: 2 s each on 4 vCPUs (AMD EPYC).", "r²SCAN force constants in VASP, 7 runs (193 atoms): 1,460 to 2,999 s each on 32 vCPUs (AMD EPYC, Intel Xeon).", "the T-matrix, and the Boltzmann equation in phono3py, 3 runs: 181 to 223 s each on 16 vCPUs (AMD EPYC, Intel Xeon).", "the scattering's phase shifts, for any resonances, 3 runs: 56 to 76 s each on 16 vCPUs (AMD EPYC).", "HSE06 relaxation in VASP (73 atoms): 369 s on 16 vCPUs (Intel Xeon).", "HSE06 force constants in VASP, 3 runs (73 atoms): 1,605 to 3,487 s each on 16 vCPUs (AMD EPYC, Intel Xeon).", "PBEsol relaxation in VASP (73 atoms): 121 s on 16 vCPUs (AMD EPYC).", "PBEsol force constants in VASP (73 atoms): 1,484 s on 16 vCPUs (Intel Xeon)."]}